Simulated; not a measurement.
{"formula": "Ti3SiC2", "space_group": "P6_3/mmc", "property": "relaxed structure and ground state", "method": {"name": "PBE0", "program": "dft", "in_general": "The crystal is relaxed with density functional theory in a plane-wave PAW code, using PBE0, a hybrid functional with a quarter of exact exchange, with spin. DFT starts from a learned potential's guess (PET-MAD or PET-OMat) where that lies near the starting structure, and from the starting structure too where the guess goes far. A few collinear magnetic orders are tried wherever a moment survives, and the relaxation keeps the starting symmetry unless such an order lowers it. All this is at 0 K, for perfectly ordered crystals, without zero-point energy, spin–orbit coupling, a Hubbard U or long-range dispersion forces. Here r²SCAN relaxes each crystal first and searches its magnetic orders. PBE0 then relaxes it again on a coarser k-mesh, and its energy is corrected to the usual mesh by the change that r²SCAN shows between the two. In HSE06, where we tested it, that leaves an error of about 2 meV per atom in an insulator, and up to 20 in a metal. Where both functionals give a crystal no moments and a gap of over 0.15 eV, and r²SCAN shows that the coarser mesh displaces its structure, that is corrected in the same way."}, "notes": ["PBE0 began from r²SCAN's result, and ran on a coarser k-mesh. Its energy is corrected to the usual mesh by the change that r²SCAN shows between the two, which in a metal leaves it uncertain by 5 to 20 meV per atom."], "structure": {"cell": {"a": 3.047, "c": 17.575}, "sites": [["Ti", "2a", 0, 0, 0], ["Ti", "4f", "1/3", "2/3", 0.1352], ["Si", "2b", 0, 0, 0.25], ["C", "4f", "1/3", "2/3", 0.5724]], "relaxed_in": "PBE0", "starting_structure": "a measured one from the Crystallography Open Database", "before_relaxation": {"space_group": "P6_3/mmc", "cell": {"a": 3.058, "c": 17.623}, "sites": [["Ti", "2a", 0, 0, 0], ["Ti", "4f", "1/3", "2/3", 0.1355], ["Si", "2b", 0, 0, 0.25], ["C", "4f", "1/3", "2/3", 0.5722]]}}, "values": {"volume_Å3_per_atom": 11.78, "density_g_per_cm3": 4.6, "band_gap_eV": 0.0, "magnetic_order": "none"}, "measured": ["Measured at an unlisted temperature: a = 3.058 Å and c = 17.623 Å (Kisi et al., Journal of Physics and Chemistry of Solids, 1998; COD 9009647). The relaxed volume is 1.0% smaller. In the measured cell, the relaxed fractional coordinates put every atom within 0.01 Å of its measured place."], "notes_on_the_results": {"notes": ["Relaxed Ti₃SiC₂: space group P6_3/mmc, 12 atoms in the primitive cell, 11.78 Å³ per atom, 4.60 g/cm³", "Neighbours: Ti1 has 6 C at 2.17 Å and 12 Ti (6 at 2.96 and 6 at 3.05 Å) [TiC₆ octahedron]. Ti2 has 3 C at 2.08 Å, 3 Si at 2.68 Å and 9 Ti (3 at 2.96 and 6 at 3.05 Å). Si has 6 Ti at 2.68 Å. C has 6 Ti (3 at 2.08 and 3 at 2.17 Å) [CTi₆ octahedron, angles 88 to 94°]. The shortest Si–Si distance is 3.05 Å.", "Formation energy: −0.950 eV per atom, from ω-Ti (space group P6/mmm; PBE0 puts this form 12 meV per atom lower than hcp Ti), Si (space group Fd-3m) and graphite (space group P6_3/mmc).", "Magnetism: no moments. No lower state with moments came from a search in r²SCAN, or from a start with high spins in PBE0.", "r²SCAN had relaxed the crystal to 12.01 Å³ per atom.", "Band gap (PBE0): none, so it is a metal."]}, "run_times": {"this_calculation": ["r²SCAN single point, 7 runs (12 atoms): from 5 s (288 k-points, light settings) to 25 s (288 k-points, spin-polarised, light settings) on 4 vCPUs, summing to 83 s.", "r²SCAN relaxation (12 atoms, 432 k-points, 6 steps): 11 s on 16 vCPUs (Intel Xeon).", "PBE0 single point, 3 runs (12 atoms, 128 k-points): from 37 s to 92 s (spin-polarised) on 16 vCPUs (AMD EPYC), summing to 3.5 min.", "PBE0 relaxation (12 atoms, 128 k-points, 5 steps): 3.6 min on 16 vCPUs (Intel Xeon).", "Together these used 2.0 vCPU-hours."]}}